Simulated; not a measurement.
{"formula": "Sr2NiSbN", "space_group": "P4/mmm", "property": "band gap", "method": {"name": "HSE06, without phonons or spin–orbit coupling, but for the values that name the coupling", "program": "dft", "known_error": "In our tests HSE06 closed several narrow gaps, of up to 0.3 eV, and an optical one of 0.75 eV. A zero can also be false where the real crystal has a lower symmetry."}, "notes": ["The calculation keeps the crystal's symmetry, so it could miss a gap that needs orbitals or charges to order, or atoms to pair."], "values": {"band_gap_eV": 0.0, "band_gap_with_spin_orbit_eV": 0.0}, "structure": {"cell": {"a": 5.693, "c": 3.531}, "sites": [["Sr", "2e", 0, 0.5, 0.5], ["Ni", "1a", 0, 0, 0], ["Sb", "1c", 0.5, 0.5, 0], ["N", "1b", 0, 0, 0.5]], "relaxed_in": "r²SCAN", "starting_structure": "a calculated one from the Alexandria database"}, "ground_state": {"method": "r²SCAN", "program": "dft", "energy_above_hull_meV_per_atom": 65, "band_gap_eV": 0.0, "band_gap_with_spin_orbit_eV": 0.0, "magnetic_order": "none"}, "notes_on_the_results": {"notes": ["When HSE06 is made self-consistent with spin–orbit coupling, there is still no gap."]}, "run_times": {"this_property": ["HSE06 single point with band energies (5 atoms, 128 k-points, bands at 4 k-points): 16 s on 16 vCPUs (AMD EPYC).", "HSE06 single point (5 atoms, 128 k-points): 11 s on 16 vCPUs (AMD EPYC).", "r²SCAN+SOC single point with band energies (5 atoms, 216 k-points, with a search for the band edges over many further k-points): 10 s on 16 vCPUs (AMD EPYC).", "HSE06+SOC single point with band energies (5 atoms, 128 k-points, bands at 1 k-point): 46 s on 16 vCPUs (AMD EPYC).", "Together these used 22 vCPU-minutes."]}}